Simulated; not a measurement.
{"material": "Re(0001) on YTaO₄(010) (M′-fergusonite structure)", "family": "metal films on oxides and halides", "design": {"metal": "Re(0001)", "substrate": "YTaO4(010)"}, "interface": "Re(0001) on YTaO₄(010) (M′-fergusonite structure)", "metal_structure": "hcp", "model": "A clean film on a clean face, at 0 K. It is strained to a common cell with at least six of its atoms to a layer, and never to a smaller one or a multiple of that, even where the two lattices match, so it usually meets the face at many different sites. The work of adhesion is the work to part them, or twice the metal's surface energy if that is less. The contact angle follows from it by the Young–Dupré equation.", "method": "r²SCAN+rVV10 with PAW at 450 eV, in the DFT code. The learned potential PET-MAD searched for the face's reconstruction and the film's placing, and DFT relaxed the lowest that it found, with the ceramic's lower half held and the film's outer layers rigid. There is no dipole correction. Each material's crystal and surface energy, and an insulator's band edges, were calculated once beforehand, and aren't among this design's timed runs.", "check_against_measurements": {"summary": "The work of adhesion was compared with published wetting, mostly read at second hand (Harding 1970, Ogino 1973, Li 1992, Gladkikh 2015, and others). Nearly all is of liquid drops, whose works were divided by 0.78, the median ratio of the liquids' measured tensions to the calculated surface energies. On 46 pairs, changes were 0.73 J/m² off, against 0.84 for predicting none, but changes of substrate alone were no better than predicting none, and Fe, Co and Ni on silica came out about 1 J/m² too low. So the least change is supported only for a change of metal. A single contact angle, fitted to all pairs, does better, at 0.60. Pairs that reacted in the laboratory were left out, though some are allowed here, such as Ti on MgO. The angle was not scored, and the height and the barrier are unchecked. Three pairs that were found later, on Y₂O₃ and BaTiO₃, were missed by 0.4 to 0.6 J/m², and leave those figures nearly as they are. Only 16 of the listed crystals were compared, so the rest are unchecked, as are films of Sb, Bi and compounds.", "properties": {"work of adhesion": {"bar": "missed, with an error in a change of 0.73 J/m² where at most 0.45 was allowed, and 73% of signs right where 80% were needed", "least_change_taken_as_resolved": "0.8 J/m²"}}, "failed": {"a work of adhesion's change between two substrates": "an error in a change of 0.68 J/m², against a bar of 0.45 and 0.60 for predicting no change"}}, "known_limit": "The work to part is the strained film's, while the metal's surface energy is the unstrained one. The contact angle, the cap on the work of adhesion and any interface energy therefore mix the two, and may be biased where the strain changes the film's area by over 5%, as it does in this cell. The size of that bias wasn't calculated.", "warnings": ["There is no Hubbard U, and no spin unless the metal is a magnet, so electrons that pass to the oxide's cations are poorly described."], "work_of_adhesion_J_per_m2": 0.88, "work_to_part_J_per_m2": 0.88, "work_to_part_before_sides_relax_J_per_m2": 1.3, "work_to_part_by_PET_MAD_J_per_m2": 0.62, "given_back_as_sides_relax_J_per_m2": {"film": 0.19, "ceramic": 0.22}, "contact_angle_degrees": 136, "metal_surface_energy_J_per_m2": 3.21, "ceramic_surface_energy_mean_of_both_faces_J_per_m2": 1.03, "first_layer_above_highest_ceramic_atom_angstrom": 2.2, "first_layer_to_nearest_ceramic_atom": {"Re–O": {"least_angstrom": 2.13, "mean_angstrom": 2.74, "film_atoms": 13, "film_atoms_near_the_least": 6, "near_means_within_angstrom": 0.35}, "Re–Y": {"least_angstrom": 3.22, "mean_angstrom": 3.65, "film_atoms": 13, "film_atoms_near_the_least": 8, "near_means_within_angstrom": 0.35}, "Re–Ta": {"least_angstrom": 3.56, "mean_angstrom": 4.05, "film_atoms": 13, "film_atoms_near_the_least": 5, "near_means_within_angstrom": 0.35}}, "in_the_top_angstrom_of_a_cell_of_the_bare_face": "2 O and 1 Y", "area_angstrom2": 80.5, "film_principal_strains": [0.0035, -0.0597], "angle_as_laid_between_film_shortest_in_plane_bond_and_face_shortest_repeat_degrees": 8.5, "k_mesh": [4, 2, 1], "electron_barrier_with_HSE06_edges_eV": 1.13, "ceramic_HSE06_gap_on_its_mesh_eV": 5.75, "barrier_range_over_the_middle_atoms_eV": 0.21, "barrier_definition": "The bulk's HSE06 conduction edge, lined up on the electrostatic potential at the slab's middle atoms, less the slab's r²SCAN+rVV10 Fermi level. The range is the span of those atoms' line-ups. That span is between single sites of a thin, relaxed slab, and isn't the mean's error. In 173 test designs the innermost atoms alone moved the mean by at most about 0.25 eV.", "bulk_HSE06_and_r2SCAN_edges_seconds_on_16_CPUs": 59, "crystals": ["YTaO₄ is indexed in P2/c, with a = 5.103 Å, b = 5.430 Å, c = 5.291 Å, β = 96.4°, as DFT relaxed it. It started from the Crystallography Open Database's entry 1535553, which PET-MAD relaxed first."], "structure_relaxed_by_PET_MAD": {"cell_angstrom": [[-4.72, -5.071, 0.0], [6.434, -10.141, 0.0], [0.0, 0.0, 29.982]], "elements": ["O", "O", "O", "O", "O", "O", "Y", "Y", "Y", "Ta", "Ta", "Ta", "O", "O", "O", "O", "O", "O", "O", "O", "O", "O", "O", "O", "Ta", "Ta", "Ta", "Y", "Y", "Y", "O", "O", "O", "O", "O", "O", "O", "O", "O", "O", "O", "O", "Y", "Y", "Y", "Ta", "Ta", "Ta", "O", "O", "O", "O", "O", "O", "O", "O", "O", "O", "O", "O", "Ta", "Ta", "Ta", "Y", "Y", "Y", "O", "O", "O", "O", "O", "O", "Re", "Re", "Re", "Re", "Re", "Re", "Re", "Re", "Re", "Re", "Re", "Re", "Re", "Re", "Re", "Re", "Re", "Re", "Re", "Re", "Re", "Re", "Re", "Re", "Re", "Re", "Re", "Re", "Re", "Re", "Re", "Re", "Re", "Re", "Re", "Re", "Re", "Re", "Re", "Re", "Re", "Re", "Re", "Re", "Re", "Re", "Re", "Re", "Re", "Re", "Re", "Re"], "positions_angstrom": [[-1.434, -8.698, 5.5], [-2.006, -3.627, 5.5], [3.857, -8.698, 5.5], [0.503, -6.514, 5.5], [-0.068, -1.444, 5.5], [1.075, -11.585, 5.5], [1.894, -5.071, 6.436], [-3.397, -5.071, 6.436], [2.466, -10.142, 6.436], [-0.466, -7.606, 6.614], [-1.037, -2.536, 6.614], [4.826, -7.606, 6.614], [0.927, -8.824, 7.355], [0.355, -3.753, 7.355], [1.498, -13.894, 7.355], [-1.858, -6.388, 7.354], [4.005, -11.459, 7.354], [3.434, -6.388, 7.354], [0.199, -1.368, 8.155], [1.342, -11.51, 8.155], [0.771, -6.439, 8.155], [-1.702, -8.773, 8.156], [-2.273, -3.702, 8.156], [3.59, -8.773, 8.156], [1.609, -2.535, 8.85], [2.752, -12.676, 8.85], [2.18, -7.606, 8.85], [-0.18, -10.141, 9.198], [-0.751, -5.071, 9.198], [5.112, -10.141, 9.198], [-2.448, -6.348, 10.042], [3.414, -11.418, 10.042], [2.843, -6.348, 10.042], [0.946, -3.794, 10.042], [2.089, -13.935, 10.042], [1.518, -8.864, 10.042], [-1.128, -8.87, 11.012], [-1.711, -3.797, 10.964], [4.162, -8.864, 11.021], [0.198, -6.346, 11.027], [-0.363, -1.274, 10.965], [0.767, -11.412, 11.017], [1.896, -5.082, 11.773], [-3.396, -5.07, 11.756], [2.466, -10.13, 11.773], [-0.467, -7.614, 12.179], [-1.038, -2.536, 12.121], [4.827, -7.602, 12.179], [0.973, -8.726, 12.911], [0.377, -3.692, 12.849], [1.53, -13.811, 12.926], [-1.885, -6.467, 12.926], [3.984, -11.52, 12.848], [3.392, -6.481, 12.916], [0.23, -1.253, 13.604], [1.408, -11.387, 13.673], [0.838, -6.313, 13.73], [-1.763, -8.893, 13.663], [-2.298, -3.811, 13.61], [3.534, -8.897, 13.712], [1.546, -2.563, 14.244], [2.819, -12.641, 14.251], [2.185, -7.607, 14.355], [-0.184, -10.143, 14.686], [-0.809, -5.116, 14.741], [5.181, -10.086, 14.733], [-2.235, -6.703, 15.56], [3.943, -11.786, 15.493], [3.351, -6.764, 15.576], [0.416, -3.408, 15.491], [1.894, -13.593, 15.565], [1.036, -8.484, 15.568], [-0.381, -14.257, 17.845], [-0.448, -16.93, 17.592], [-2.395, -9.92, 17.802], [-2.532, -12.679, 17.877], [-2.684, -15.428, 17.834], [-2.768, -18.206, 17.71], [-4.556, -5.677, 17.85], [-4.63, -8.408, 17.586], [-4.684, -11.097, 17.855], [-4.819, -13.826, 17.665], [-0.249, -11.532, 17.662], [-6.946, -9.531, 17.856], [-2.292, -7.14, 17.693], [-1.001, -12.825, 20.002], [-1.104, -15.588, 19.971], [-3.139, -8.52, 19.878], [-3.211, -11.26, 20.028], [-3.326, -14.009, 19.986], [-3.43, -16.755, 19.949], [1.214, -14.397, 19.985], [-5.345, -7.006, 19.926], [-5.422, -9.7, 19.991], [-5.534, -12.467, 19.947], [-0.892, -10.106, 19.904], [-1.221, -18.263, 19.922], [-3.006, -5.834, 19.993], [-0.313, -14.255, 22.257], [-0.412, -16.985, 22.257], [-2.425, -9.964, 22.257], [-2.524, -12.694, 22.257], [-2.623, -15.425, 22.257], [-2.722, -18.155, 22.257], [-4.536, -5.674, 22.257], [-4.636, -8.404, 22.257], [-4.735, -11.134, 22.257], [-4.834, -13.864, 22.257], [-0.214, -11.524, 22.257], [-6.946, -9.574, 22.257], [-2.325, -7.234, 22.257], [-1.017, -12.824, 24.482], [-1.116, -15.555, 24.482], [-3.129, -8.534, 24.482], [-3.228, -11.264, 24.482], [-3.327, -13.995, 24.482], [-3.426, -16.725, 24.482], [1.194, -14.385, 24.482], [-5.34, -6.974, 24.482], [-5.439, -9.704, 24.482], [-5.538, -12.434, 24.482], [-0.918, -10.094, 24.482], [-1.215, -18.285, 24.482], [-3.029, -5.804, 24.482]]}, "structure_relaxed_by_DFT": {"cell_angstrom": [[-4.72, -5.071, 0.0], [6.434, -10.141, 0.0], [0.0, 0.0, 29.982]], "elements": ["O", "O", "O", "O", "O", "O", "Y", "Y", "Y", "Ta", "Ta", "Ta", "O", "O", "O", "O", "O", "O", "O", "O", "O", "O", "O", "O", "Ta", "Ta", "Ta", "Y", "Y", "Y", "O", "O", "O", "O", "O", "O", "O", "O", "O", "O", "O", "O", "Y", "Y", "Y", "Ta", "Ta", "Ta", "O", "O", "O", "O", "O", "O", "O", "O", "O", "O", "O", "O", "Ta", "Ta", "Ta", "Y", "Y", "Y", "O", "O", "O", "O", "O", "O", "Re", "Re", "Re", "Re", "Re", "Re", "Re", "Re", "Re", "Re", "Re", "Re", "Re", "Re", "Re", "Re", "Re", "Re", "Re", "Re", "Re", "Re", "Re", "Re", "Re", "Re", "Re", "Re", "Re", "Re", "Re", "Re", "Re", "Re", "Re", "Re", "Re", "Re", "Re", "Re", "Re", "Re", "Re", "Re", "Re", "Re", "Re", "Re", "Re", "Re", "Re", "Re"], "positions_angstrom": [[-1.434, -8.698, 5.5], [-2.006, -3.627, 5.5], [3.857, -8.698, 5.5], [0.503, -6.514, 5.5], [-0.068, -1.444, 5.5], [1.075, -11.585, 5.5], [1.894, -5.071, 6.436], [-3.397, -5.071, 6.436], [2.466, -10.142, 6.436], [-0.466, -7.606, 6.614], [-1.037, -2.536, 6.614], [4.826, -7.606, 6.614], [0.927, -8.824, 7.355], [0.355, -3.753, 7.355], [1.498, -13.894, 7.355], [-1.858, -6.388, 7.354], [4.005, -11.459, 7.354], [3.434, -6.388, 7.354], [0.199, -1.368, 8.155], [1.342, -11.51, 8.155], [0.771, -6.439, 8.155], [-1.702, -8.773, 8.156], [-2.273, -3.702, 8.156], [3.59, -8.773, 8.156], [1.609, -2.535, 8.85], [2.752, -12.676, 8.85], [2.18, -7.606, 8.85], [-0.18, -10.141, 9.198], [-0.751, -5.071, 9.198], [5.112, -10.141, 9.198], [-2.448, -6.348, 10.042], [3.414, -11.418, 10.042], [2.843, -6.348, 10.042], [0.946, -3.794, 10.042], [2.089, -13.935, 10.042], [1.518, -8.864, 10.042], [-1.121, -8.87, 10.971], [-1.708, -3.795, 10.93], [4.157, -8.862, 10.983], [0.205, -6.354, 10.983], [-0.366, -1.277, 10.932], [0.765, -11.414, 10.988], [1.898, -5.081, 11.791], [-3.396, -5.073, 11.772], [2.467, -10.136, 11.8], [-0.46, -7.618, 12.166], [-1.035, -2.538, 12.12], [4.821, -7.605, 12.174], [0.978, -8.736, 12.884], [0.391, -3.69, 12.811], [1.53, -13.825, 12.867], [-1.886, -6.467, 12.861], [3.974, -11.532, 12.819], [3.381, -6.48, 12.877], [0.21, -1.27, 13.556], [1.38, -11.427, 13.633], [0.822, -6.322, 13.668], [-1.733, -8.87, 13.606], [-2.274, -3.81, 13.559], [3.55, -8.886, 13.66], [1.57, -2.546, 14.225], [2.797, -12.685, 14.24], [2.185, -7.599, 14.344], [-0.174, -10.135, 14.669], [-0.782, -5.106, 14.717], [5.148, -10.125, 14.712], [-2.248, -6.633, 15.5], [3.914, -11.818, 15.456], [3.358, -6.751, 15.534], [0.443, -3.402, 15.447], [1.944, -13.72, 15.513], [1.004, -8.43, 15.542], [-0.379, -14.295, 17.843], [-0.458, -16.92, 17.575], [-2.38, -9.9, 17.784], [-2.524, -12.697, 17.9], [-2.706, -15.448, 17.811], [-2.763, -18.228, 17.732], [-4.567, -5.691, 17.851], [-4.627, -8.426, 17.551], [-4.676, -11.094, 17.84], [-4.821, -13.799, 17.567], [-0.249, -11.555, 17.602], [-6.934, -9.531, 17.865], [-2.317, -7.112, 17.716], [-1.0, -12.821, 19.943], [-1.118, -15.583, 19.932], [-3.145, -8.534, 19.838], [-3.225, -11.274, 19.996], [-3.343, -14.014, 19.91], [-3.437, -16.753, 19.887], [1.205, -14.407, 19.941], [-5.348, -7.009, 19.852], [-5.425, -9.707, 19.92], [-5.548, -12.468, 19.888], [-0.902, -10.105, 19.819], [-1.226, -18.264, 19.883], [-3.013, -5.834, 19.989], [-0.327, -14.244, 22.248], [-0.426, -16.974, 22.248], [-2.439, -9.953, 22.248], [-2.538, -12.683, 22.248], [-2.637, -15.414, 22.248], [-2.736, -18.144, 22.248], [-4.55, -5.663, 22.248], [-4.65, -8.393, 22.248], [-4.749, -11.123, 22.248], [-4.848, -13.854, 22.248], [-0.228, -11.513, 22.248], [-6.96, -9.563, 22.248], [-2.339, -7.223, 22.248], [-1.031, -12.814, 24.473], [-1.13, -15.544, 24.473], [-3.143, -8.523, 24.473], [-3.242, -11.253, 24.473], [-3.341, -13.984, 24.473], [-3.44, -16.714, 24.473], [1.18, -14.374, 24.473], [-5.354, -6.963, 24.473], [-5.453, -9.693, 24.473], [-5.552, -12.423, 24.473], [-0.932, -10.083, 24.473], [-1.229, -18.274, 24.473], [-3.043, -5.793, 24.473]]}, "run_times": ["search of a film's placings with PET-MAD (124 atoms): 83 s on 16 vCPUs (AMD EPYC).", "r²SCAN+rVV10 relaxation of a slab, 5 runs (52 to 124 atoms): 45 to 398 s each on 16 vCPUs (AMD EPYC).", "r²SCAN+rVV10 levels of a slab (124 atoms): 105 s on 16 vCPUs (AMD EPYC)."]}